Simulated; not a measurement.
{"property": "core-level binding energies and their shifts (XPS)", "surface": "α-cristobalite SiO₂(101) with 4.9 single silanols per nm²", "species": "What this step leaves on the surface.", "step": "Hydrogen abstraction by a radical, on α-cristobalite SiO₂(101) with 4.9 single silanols per nm²: first Sb(NMe₂)₃ binds at O–H and loses NMe₂ as HNMe₂; and in this step the radical H takes a hydrogen from the grafted group's NMe₂", "equation": "O–Sb(NMe₂)₂* + H → O–Sb(NMe₂)(NMeCH₂)* + H₂", "notation": "A star marks what is bound to the surface. The atoms before a grafted atom count the surface's hydrogens that its ligands have taken, and it may be bonded to more. NMe₂ is dimethylamido.", "molecules": ["Sb(NMe₂)₃, tris(dimethylamido)antimony", "H, hydrogen atom"], "structure_from": "r²SCAN+rVV10 in our DFT code relaxed it, after a search with a learned potential. In that functional the step's energy is -0.67 eV, where a negative one is downhill. That doesn't show that the step occurs, and the product may have lower forms.", "series": ["Core levels after a step on α-cristobalite SiO₂(101) with 4.9 single silanols per nm²: first M(NMe₂)₃ binds at O–H and loses NMe₂ as HNMe₂; and in this step the radical H takes a hydrogen from the grafted group's NMe₂, changing the central atom M", "Core levels after a step on α-cristobalite SiO₂(101) with 4.9 single silanols per nm²: first SbL₃ binds at O–H and loses L as HL; and in this step the radical H takes a hydrogen from the grafted group's L, changing the ligand L", "Core levels after a step on α-cristobalite SiO₂(101) with 4.9 single silanols per nm²: first Sb(NMe₂)₃ binds at O–H and loses NMe₂ as HNMe₂; and in this step the radical R takes a hydrogen from the grafted group's NMe₂, changing the radical R"], "slab": "The slab was cut from the bulk crystal, with two sheets of tetrahedra. Its lowest layers are held at the bulk's places, and their cut bonds are capped with H. Its top was annealed with the learned potential PET-MAD-S 1.6, and r²SCAN+rVV10 then chose among several forms. Here its cell has 64 O, 32 Si, 26 H, Sb, 4 C and 2 N in all, on 1.63 nm², which makes 0.61 of the added species per nm².", "definition": "A binding energy is the energy that takes one electron out of that atom's core shell, with the other electrons relaxed and the nuclei held, as in the main line of an X-ray photoelectron spectrum (XPS). It counts from the clean face's vacuum level, with the substrate's own lines held where they are on the clean face, as spectra are aligned in practice. A measured spectrum counts from the sample's Fermi level, and so lies several eV lower, so it's the distances between the lines here, the substrate's included, that compare with one. A shift is this line less the other, so that a positive one is a higher binding energy. Its initial-state part is the change in the depth of the shell's Kohn–Sham level without a hole, and its final-state part is the rest, which is negative where the hole is better screened. Satellites, multiplets and vibrations are left out.", "method": "Plane-wave PAW DFT in VASP 6.6.1, in r²SCAN, HSE06 and PBEsol, all on that one structure, with a cutoff of 450 eV, real-space projectors, Gaussian smearing of 0.05 eV, the Γ point, and the Coulomb kernel cut off across the vacuum. The PAW files are O, Si_GW, H, Sb_d_GW, C and N_GW. Each energy is the difference of two self-consistent total energies, with and without the hole (ΔSCF). The hole is spherical and has no spin, and the rest of the core is frozen. The runs are spin-polarised, with the total moment held at 1 μB. The electron leaves the slab. Our own classical correction turns the thin slab, with a hole in every cell, into a thick solid with one hole. It treats the hole as a charge in a layered dielectric (after Komsa and Pasquarello, Phys. Rev. Lett. 110, 095505, 2013), whose permittivity is the slab's own answer to a field in r²SCAN. With a hole the bands' fillings are held, with few or no empty bands, so VASP's warnings of too few bands and of their order are expected. The energy is minimised until a step gains under 3 meV, or for at most 21 steps (twice, if those still gain over 30), in PBEsol from the ground state's orbitals, and then in each other functional from the last one's. That aims at the state which grows out of the ground state, though where the hole pulls an empty level down, electrons can drift into it. Charges are Bader's, from critic2, and count the hole's own. They're only a rough guide to a shift, since a hole makes its atom's basin swell, and the border between two atoms of one element moves easily. So a species' gain of Bader electrons overstates what the hole draws from the slab, most of all where its atom is bonded to the surface. A bond here is a distance within about 0.4 Å of the sum of two covalent radii.", "scale": "The calculation gives only differences, so each functional is made to match one measured line of each element, which no shift depends on: Sb 3d5/2 at 528.2 eV from the Fermi level in antimony (as given by the X-Ray Data Booklet), with HSE06 made to match r²SCAN on SbH3 gas instead; N 1s at 405.52 eV in NH3 gas (as given by Jana and Herbert, 2023); C 1s at 290.84 eV in CH4 gas (as given by Wang and Chong, 2025); O 1s at 539.9 eV in H2O gas (as given by Ozaki et al., 2016); Si 2p3/2 at 107.1 eV in SiH4 gas (our estimate from the 107.3 eV that Ozaki et al., 2016 give for Si 2p, which we take for the doublet's centre). ", "known_errors": "Our lab check was on OH, water and small molecules on oxides, half of them on TiO₂. r²SCAN missed 14 measured shifts between two lines of one element in one sample by 0.30 eV on average, or 11% of their mean size (HSE06 by 0.31 eV and PBEsol by 0.29 eV), and by 1.1 at most, and had the right sign in 14 of the 14 of 0.2 eV or more. It missed 4 distances between lines of unlike elements by 0.34 eV on average, or 0.16% (HSE06 by 0.26 eV and PBEsol by 0.53 eV), and by 0.5 at most. That met our own marks. It had no case like this one, with such a species on this sort of substrate, so these values' errors may be larger. The scale of Sb is set in a metallic crystal, and carries over to other materials less well. On such scales r²SCAN's binding energies of gases were off from measurements by -0.1 to +0.1 eV for Sn, -1.2 to -0.3 eV for Ti, -1.1 to -0.3 eV for Cr, +0.3 to +0.4 eV for Fe and +0.2 to +0.9 eV for Co (at most 0.3%), and no other element was tested. A distance between such a line and another element's has that error too, and shifts between like compounds should be surer. On the molecules by which we chose the PAW files, r²SCAN's shifts differed on average from those of all-electron PySCF, whose whole core relaxes, by 0.01 eV for Sb (0%; 3 molecules; 0.03 eV in the final-state part alone), 0.04 eV for N (1%; 8 molecules; 0.02 eV in the final-state part alone), 0.05 eV for C (1%; 10 molecules; 0.03 eV in the final-state part alone), 0.03 eV for O (2%; 8 molecules; 0.05 eV in the final-state part alone) and 0.18 eV for Si (7%; 6 molecules; 0.11 eV in the final-state part alone). In tests on a few insulators and semiconductors, a line moved by 0.03 eV on average and 0.16 at most with the holes twice as far apart, at the same coverage (21 holes, in PBEsol); by 0.03 eV on average and 0.10 at most with a thicker slab (9 holes, in PBEsol); by 0.01 eV on average and 0.08 at most with a finer k-mesh (15 holes, in PBEsol); by 0.03 eV on average and 0.13 at most with a cutoff of 600 eV and exact projectors (9 holes, in r²SCAN). Between our thin slabs of one compound, the distance of the substrate's own lines from each other varies by up to about 0.4 eV (0.7 in SrTiO₃). No shift of a surface species from a free molecule was checked against measurements, and such a one also has the error of the face's vacuum level. The lines are for this coverage, and include the field of the species in the other cells. In three PBEsol tests outside metals, a quarter of the coverage moved a line by 0.14 to 0.37 eV, or 14 to 27% of the species' change to the vacuum level. A line also depends on its structure: bonds 0.02 Å shorter moved one molecule's Hf 4f by 0.22 eV.", "substrate": {"about": "Its own lines are of a hole on one atom near the clean slab's middle, which is only 4 Å under its outermost atoms, moved by their initial-state shifts to the mean of that element's atoms there.", "binding_energy_eV": {"Si 2p3/2": {"r²SCAN": 108.64, "HSE06": 108.69, "PBEsol": 108.4}, "O 1s": {"r²SCAN": 537.97, "HSE06": 537.95, "PBEsol": 537.94}}, "electronic_permittivity_in_the_slab's_middle_in_r²SCAN": 2.2, "change_of_the_vacuum_level_from_the_clean_face's_in_r²SCAN_eV": -0.78}, "lines": [{"line": "Sb 3d5/2", "atom": "Sb1", "which_is": "Sb in C4H11N2Sb, bonded to 2 N, and to O of the surface", "atoms_like_it_with_itself": 1, "bond_lengths_ang": {"N": [2.03, 2.11], "surface O": [1.97]}, "height_over_the_clean_face's_outermost_heavy_atom_ang": 1.4, "doubt": "Its energy was slow to settle, probably as electrons drifted into a level that the hole pulls down. So every functional's value may include some or all of that transfer, and a measured line may be split, or lie higher. ", "binding_energy_eV": {"r²SCAN": 535.62, "HSE06": 535.77, "PBEsol": 535.6}, "shifts": [{"from": "free Sb(NMe2)3's Sb bonded to 3 N", "eV": {"r²SCAN": 0.93, "HSE06": 0.97, "PBEsol": 0.94}, "initial-state_part_in_r²SCAN_eV": 1.57, "final-state_part_in_r²SCAN_eV": -0.64}], "in_r²SCAN": {"bader_charge_without_and_with_the_hole_e": [1.68, 1.91], "species'_gain_of_bader_electrons_with_the_hole": 0.19, "moment_without_and_with_the_hole_muB": [0.06, 0.14], "correction_for_the_hole's_images_already_included_eV": 2.21}}, {"line": "N 1s", "atom": "N2", "which_is": "N in C4H11N2Sb, bonded to 2 C and Sb", "atoms_like_it_with_itself": 1, "bond_lengths_ang": {"C": [1.47, 1.47], "Sb": [2.11]}, "hydrogen_bonds": ["accepted from O, 1.58 Å from the H"], "height_over_the_clean_face's_outermost_heavy_atom_ang": 1.7, "doubt": "Its energy was slow to settle, probably as electrons drifted into a level that the hole pulls down. So every functional's value may include some or all of that transfer, and a measured line may be split, or lie higher. ", "binding_energy_eV": {"r²SCAN": 404.09, "HSE06": 404.14, "PBEsol": 404.31}, "shifts": [{"from": "free Sb(NMe2)3's N bonded to 2 C and Sb", "eV": {"r²SCAN": 0.78, "HSE06": 0.78, "PBEsol": 0.81}, "initial-state_part_in_r²SCAN_eV": 1.4, "final-state_part_in_r²SCAN_eV": -0.62}], "in_r²SCAN": {"bader_charge_without_and_with_the_hole_e": [-1.24, -1.18], "species'_gain_of_bader_electrons_with_the_hole": 0.15, "correction_for_the_hole's_images_already_included_eV": 2.24}}, {"line": "N 1s", "atom": "N3", "which_is": "N in C4H11N2Sb, bonded to 2 C and Sb", "atoms_like_it_with_itself": 1, "bond_lengths_ang": {"C": [1.36, 1.45], "Sb": [2.03]}, "height_over_the_clean_face's_outermost_heavy_atom_ang": 2.0, "doubt": "Its energy was slow to settle, probably as electrons drifted into a level that the hole pulls down. So every functional's value may include some or all of that transfer, and a measured line may be split, or lie higher. ", "binding_energy_eV": {"r²SCAN": 404.54, "HSE06": 404.56, "PBEsol": 404.9}, "shifts": [{"from": "free Sb(NMe2)3's N bonded to 2 C and Sb", "eV": {"r²SCAN": 1.23, "HSE06": 1.2, "PBEsol": 1.41}, "initial-state_part_in_r²SCAN_eV": 1.94, "final-state_part_in_r²SCAN_eV": -0.71}], "in_r²SCAN": {"bader_charge_without_and_with_the_hole_e": [-1.39, -1.25], "species'_gain_of_bader_electrons_with_the_hole": 0.13, "correction_for_the_hole's_images_already_included_eV": 2.24}}, {"line": "C 1s", "atom": "C4", "which_is": "C in C4H11N2Sb, bonded to 2 H and N", "atoms_like_it_with_itself": 1, "bond_lengths_ang": {"H": [1.08, 1.08], "N": [1.36]}, "height_over_the_clean_face's_outermost_heavy_atom_ang": 1.5, "doubt": "Its energy was slow to settle, probably as electrons drifted into a level that the hole pulls down. So every functional's value may include some or all of that transfer, and a measured line may be split, or lie higher. The atom has a moment, so its measured line is split by the hole's spin, and this is only about the mean of those parts.", "binding_energy_eV": {"r²SCAN": 290.19, "HSE06": 290.15, "PBEsol": 290.3}, "shifts": [{"from": "free Sb(NMe2)3's C bonded to 3 H and N", "eV": {"r²SCAN": -0.72, "HSE06": -0.77, "PBEsol": -0.62}, "initial-state_part_in_r²SCAN_eV": 0.68, "final-state_part_in_r²SCAN_eV": -1.4}], "in_r²SCAN": {"bader_charge_without_and_with_the_hole_e": [0.37, -0.63], "species'_gain_of_bader_electrons_with_the_hole": 0.11, "moment_without_and_with_the_hole_muB": [0.35, 0.28], "correction_for_the_hole's_images_already_included_eV": 2.23}}, {"line": "C 1s", "atom": "C5", "which_is": "C in C4H11N2Sb, bonded to 3 H and N", "atoms_like_it_with_itself": 2, "bond_lengths_ang": {"H": [1.09, 1.09, 1.1], "N": [1.47]}, "height_over_the_clean_face's_outermost_heavy_atom_ang": 1.7, "doubt": "Its energy was slow to settle, probably as electrons drifted into a level that the hole pulls down. So every functional's value may include some or all of that transfer, and a measured line may be split, or lie higher. ", "binding_energy_eV": {"r²SCAN": 291.22, "HSE06": 291.25, "PBEsol": 291.3}, "shifts": [{"from": "free Sb(NMe2)3's C bonded to 3 H and N", "eV": {"r²SCAN": 0.32, "HSE06": 0.33, "PBEsol": 0.39}, "initial-state_part_in_r²SCAN_eV": 0.92, "final-state_part_in_r²SCAN_eV": -0.6}], "in_r²SCAN": {"bader_charge_without_and_with_the_hole_e": [0.32, -0.77], "species'_gain_of_bader_electrons_with_the_hole": 0.08, "range_of_the_like_atoms'_initial-state_shifts_from_this_one_eV": [0.0, 0.07], "correction_for_the_hole's_images_already_included_eV": 2.23}}, {"line": "C 1s", "atom": "C6", "which_is": "C in C4H11N2Sb, bonded to 3 H and N", "atoms_like_it_with_itself": 1, "bond_lengths_ang": {"H": [1.09, 1.09, 1.09], "N": [1.45]}, "height_over_the_clean_face's_outermost_heavy_atom_ang": 3.0, "doubt": "Its energy was slow to settle, probably as electrons drifted into a level that the hole pulls down. So every functional's value may include some or all of that transfer, and a measured line may be split, or lie higher. ", "binding_energy_eV": {"r²SCAN": 291.81, "HSE06": 291.82, "PBEsol": 291.95}, "shifts": [{"from": "free Sb(NMe2)3's C bonded to 3 H and N", "eV": {"r²SCAN": 0.91, "HSE06": 0.9, "PBEsol": 1.04}, "initial-state_part_in_r²SCAN_eV": 1.34, "final-state_part_in_r²SCAN_eV": -0.43}], "in_r²SCAN": {"bader_charge_without_and_with_the_hole_e": [0.35, -0.73], "species'_gain_of_bader_electrons_with_the_hole": 0.1, "correction_for_the_hole's_images_already_included_eV": 2.33}}, {"line": "O 1s", "atom": "O7", "which_is": "surface O bonded to Si, and to Sb of the species", "atoms_like_it_with_itself": 1, "bond_lengths_ang": {"Si": [1.61], "species Sb": [1.97]}, "height_over_the_clean_face's_outermost_heavy_atom_ang": -0.4, "doubt": "Its energy was slow to settle, probably as electrons drifted into a level that the hole pulls down. So every functional's value may include some or all of that transfer, and a measured line may be split, or lie higher. ", "binding_energy_eV": {"r²SCAN": 536.76, "HSE06": 536.73, "PBEsol": 536.87}, "shifts": [{"from": "the substrate's own line", "eV": {"r²SCAN": -1.21, "HSE06": -1.22, "PBEsol": -1.07}, "initial-state_part_in_r²SCAN_eV": -0.37, "final-state_part_in_r²SCAN_eV": -0.84}], "in_r²SCAN": {"bader_charge_without_and_with_the_hole_e": [-1.47, -0.86], "correction_for_the_hole's_images_already_included_eV": 2.1}}], "agreement_of_the_functionals": {"shifts_whose_sign_they_agree_on": 7, "shifts_whose_sign_they_disagree_on": 0, "their_mean_span": "0.11 eV, or 13% of the shifts' mean size"}, "clean_face's_top_atoms'_binding_energies_in_r²SCAN_eV": ["O bonded to H and Si, 0.3 Å deep: 538.52", "O bonded to 2 Si, 1.3 Å deep: 538.13", "O bonded to 2 Si, 1.9 Å deep: 538.04", "O bonded to 2 Si, 2.9 Å deep: 537.98"], "structure": {"about": "In Å, with z along the outward normal. The atoms with lines are numbered, and the rest of the species and the slab's nearest atoms follow.", "cell_ang": [[12.857, 0.0, 0.0], [-2.052, 12.692, 0.0], [0.0, 0.0, 23.0]], "atoms": ["Sb1 0.00 0.00 0.00", "N2 -0.04 2.09 0.31", "N3 -1.93 -0.35 0.54", "C4 -2.98 0.36 0.05", "C5 1.31 2.68 0.29", "C6 -2.21 -1.36 1.54", "O7 -0.53 0.37 -1.86", "C -0.72 2.47 1.55", "H -0.81 3.56 1.58", "H -1.72 2.05 1.58", "H -0.17 2.16 2.45", "H 1.79 2.48 -0.66", "H 1.95 2.32 1.10", "H 1.21 3.77 0.39", "H -2.81 1.07 -0.74", "H -3.98 0.13 0.39", "H -1.30 -1.90 1.81", "H -2.94 -2.09 1.16", "H -2.63 -0.92 2.45", "H -0.70 2.97 -0.82", "Si -0.72 -0.43 -3.24", "O 2.90 0.38 -1.43", "H -3.15 3.47 -1.51", "O -0.16 0.58 -4.40", "O 1.80 1.99 -3.20", "O -1.15 3.71 -1.39", "O 0.11 -1.82 -3.26", "O -2.25 -0.86 -3.54", "O -3.59 1.33 -3.34", "O -4.10 3.42 -1.76", "Si 3.13 1.13 -2.86", "Si 0.62 2.00 -4.31", "O 4.38 2.15 -2.77", "Si -4.38 2.73 -3.21", "Si -3.72 -0.23 -3.72", "H 3.05 -0.57 -1.43", "O -4.76 -1.02 -2.76", "O -0.40 3.19 -3.92", "O 0.64 5.30 -2.72"]}, "run_times": ["the ground state of a slab in VASP, in PBEsol and then r²SCAN and then HSE06, with its answer to a field (129 atoms): 5,522 s on 16 vCPUs (AMD EPYC).", "a core hole of a slab in VASP, in PBEsol and then r²SCAN and then HSE06, 7 runs (129 atoms): 2,493 to 4,454 s each on 16 vCPUs (AMD EPYC, Intel Xeon)."]}